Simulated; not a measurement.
{"material": "amorphous SiO₂/largely crystalline HfO₂ with an oxide layer of 75% Ba and 25% Y", "family": "dipole layers between amorphous silica and largely crystalline hafnia", "design": {"dopant": "Ba", "codopant": "Y", "share": 25}, "added_cations_1e14_per_cm2": {"Ba": 5.44, "Y": 1.81}, "method": "Learned potentials made this structure. NEP89 quenched the two films, and PET-MAD relaxed them, and then, with every mass set to 25 u, melted the middle of the stack at 5000 K, held it at 3200 K for 4.5 ps, cooled it to 1400 K in 9 ps and then to 100 K, and relaxed it. r²SCAN at 500 eV (PAW, Γ point, dipole correction) then relaxed it for up to 12 steps, towards 0.12 eV/Å. Atoms tagged 0 stayed where the potentials put them, and those tagged 2 moved as one body. The undoped stacks' and crystalline oxides' values were calculated beforehand in the DFT code, with the same PAW files. A threshold shift is the vacuum step of a blank, which is the same stack with a layer of HfO₂, less this stack's.", "check_against_measurements": "This method missed its check: for six elements, differences between mean shifts were 0.32 V off, where 0.25 was allowed and predicting no change gives 0.44. That supports a large change's direction, and not its size. The other quantities are unchecked. No measured shift was compared for Ba. Measured with Y alone, in other stacks: −0.14 V for 0.1 nm of its oxide, and −0.22 V for 0.7 nm (Zheng et al., IEEE Transactions on Electron Devices, 2022).", "limits": "There is no silicon channel, gate metal or fixed charge, and the layer was put at the interface by hand. The potentials have no explicit long-range electrostatics. PET-MAD's energies favour large dipoles more than r²SCAN's do, so it probably exaggerates differences between layers. The slab's free faces can set its gap. The melt's height is fixed by an assumed volume for each oxide, which the added thickness mostly repeats.", "note": "This is one small glass. Its step scatters from glass to glass by 0.6 to 1.2 V, depending on the layer, so only the mean of many is a prediction. A state's shares are as the DFT code divides it among the atoms, and another division would give other shares.", "zero_of_the_shifts": "The blank only adds HfO₂ to HfO₂, which should shift nothing, yet its vacuum step lies 0.26 ± 0.05 V from that of the stack with no layer, for an unknown cause. So the zero of these shifts is unsure by about that much, and those from the blank were mostly more negative than the measured ones.", "threshold_shift_of_all_cells_V": {"mean": -1.22, "standard_error": 0.086, "cells": 128, "mean_from_the_stack_with_no_layer": -0.955}, "r2SCAN": {"vacuum_step_hafnia_less_silica_eV": 0.277, "slab_gap_eV": 3.939, "highest_filled_state_shares": {"O": 0.95, "Si": 0.0, "Hf": 0.05, "Ba": 0.0, "Y": 0.0}, "lowest_empty_state_shares": {"O": 0.67, "Si": 0.29, "Hf": 0.01, "Ba": 0.03, "Y": 0.0}, "threshold_shift_V": -1.826, "largest_force_left_eV_per_angstrom": 0.041, "dopants": {"Ba": {"effective_coordination_number": 5.19, "oxygen_bond_angstrom": 2.701, "share_of_its_oxygens_on_Si": 0.56, "share_of_its_oxygens_on_Hf": 0.52}, "Y": {"effective_coordination_number": 4.92, "oxygen_bond_angstrom": 2.268, "share_of_its_oxygens_on_Si": 0.38, "share_of_its_oxygens_on_Hf": 0.62}}, "Si_O_Si_bridges": 43, "oxygens_on_one_Si": 10, "O_O_bonds": 0}, "structure_from_the_learned_potentials": {"cell_angstrom": [10.5, 10.5, 30.0], "elements": "O O Si O O O O O O O Si O O O Si Si O O Si Si O O Si Si O O Si O Si Si O Si Si Si Si Si O Si Si O Si O Si O O O O O Si O O O O O O Si O O O O O O O Si O O Si O O O O O Hf O O Hf O O O O O Hf Hf Hf O Hf O O O O Hf O O O Hf O O Hf Hf O O O O O O O Hf O O O Hf Hf Hf O O O O O O O O Hf O O O Hf Hf Hf O Hf O Hf O O Hf O O O O Hf Hf Hf O O Ba Ba Ba O O Y O Ba O O Ba O Ba Y O O O", "tags": "01011101001011010000100101111100011100000000010100001111011111011111100021121221221111222221221111221121121221112112212122112112122221121122122111111111111111111", "positions_angstrom": [[8.918, 8.432, 8.536], [3.612, 0.38, 12.661], [9.775, 1.052, 7.302], [7.637, 9.734, 10.295], [9.95, 8.849, 11.083], [5.624, 0.402, 11.194], [4.837, 8.443, 8.134], [0.853, 0.954, 16.379], [6.283, 1.078, 8.75], [0.777, 1.049, 6.715], [4.425, 0.461, 14.154], [5.702, 6.305, 5.706], [0.726, 0.43, 11.4], [4.99, 6.606, 10.127], [7.134, 6.383, 6.578], [10.389, 9.841, 12.362], [3.78, 4.45, 5.451], [2.109, 9.531, 5.59], [1.842, 8.138, 6.432], [5.511, 2.351, 8.104], [5.533, 1.619, 14.208], [2.535, 3.349, 7.404], [4.111, 5.93, 6.101], [8.713, 3.267, 10.504], [6.579, 3.515, 7.881], [0.72, 8.912, 13.39], [0.454, 1.424, 10.171], [2.667, 6.6, 11.314], [2.027, 1.839, 15.669], [8.743, 8.502, 10.111], [4.159, 5.885, 7.725], [8.142, 3.76, 7.604], [2.794, 3.078, 8.974], [2.231, 4.283, 14.104], [1.757, 5.249, 11.109], [9.249, 5.902, 11.494], [8.94, 2.442, 7.003], [2.239, 0.499, 6.288], [9.228, 8.556, 6.945], [8.087, 7.658, 6.176], [5.133, 6.892, 8.568], [8.111, 5.044, 6.578], [3.501, 2.99, 6.14], [4.367, 2.756, 9.173], [4.866, 2.257, 6.63], [1.432, 2.861, 14.521], [2.849, 6.98, 5.782], [4.955, 6.279, 12.77], [3.508, 9.333, 8.463], [3.264, 0.193, 7.569], [6.653, 6.576, 8.12], [2.259, 8.384, 8.0], [8.299, 7.016, 10.691], [0.205, 5.642, 10.767], [1.868, 4.423, 12.503], [4.203, 10.1, 11.391], [0.204, 7.961, 6.488], [2.397, 4.375, 9.888], [7.632, 2.04, 10.708], [4.986, 9.494, 14.497], [4.507, 8.56, 11.789], [10.188, 2.714, 10.81], [8.663, 4.085, 9.114], [6.87, 0.669, 10.201], [3.441, 9.921, 9.971], [8.38, 4.455, 11.565], [4.249, 6.962, 11.533], [1.862, 1.873, 9.517], [3.777, 4.17, 14.452], [9.102, 10.183, 6.693], [2.8, 1.732, 5.357], [9.939, 0.973, 8.922], [10.301, 8.116, 24.216], [5.117, 0.008, 20.919], [7.094, 4.501, 15.061], [6.8, 2.868, 24.218], [0.209, 3.566, 18.509], [1.553, 4.162, 24.59], [3.3, 1.393, 22.829], [6.276, 7.714, 19.758], [10.299, 9.368, 22.632], [3.3, 2.867, 24.216], [3.416, 0.997, 20.453], [10.296, 9.752, 20.519], [8.285, 7.693, 14.976], [8.222, 6.746, 19.456], [8.551, 1.723, 24.643], [3.3, 6.644, 22.831], [6.802, 6.643, 22.83], [8.549, 9.412, 24.59], [8.551, 5.531, 23.118], [8.746, 8.37, 20.467], [10.301, 6.646, 22.826], [1.549, 1.721, 24.64], [1.205, 1.852, 18.315], [8.595, 3.003, 20.268], [1.515, 5.121, 20.985], [10.164, 4.362, 20.399], [3.301, 8.117, 24.217], [5.05, 1.721, 24.642], [8.404, 1.759, 16.898], [0.892, 8.55, 19.357], [10.3, 1.394, 22.83], [2.172, 2.589, 19.964], [6.45, 2.542, 18.896], [5.051, 6.971, 24.642], [7.711, 6.161, 16.074], [6.8, 9.367, 22.634], [10.3, 4.118, 22.636], [2.774, 0.35, 18.598], [6.878, 9.502, 20.449], [8.174, 1.563, 18.818], [6.802, 8.116, 24.217], [3.719, 7.897, 18.153], [10.194, 0.601, 18.921], [5.046, 4.162, 24.591], [8.547, 4.163, 24.592], [7.301, 10.272, 18.675], [6.801, 1.394, 22.83], [4.626, 2.707, 20.64], [8.553, 6.971, 24.643], [5.05, 0.281, 23.117], [8.264, 7.38, 17.62], [1.586, 0.207, 21.051], [3.3, 4.117, 22.632], [3.298, 4.266, 20.464], [6.626, 3.832, 20.415], [1.549, 0.281, 23.115], [5.051, 5.326, 20.868], [5.05, 5.531, 23.118], [5.05, 9.411, 24.591], [8.549, 0.282, 23.117], [6.8, 4.116, 22.634], [3.518, 5.096, 18.63], [5.057, 6.441, 18.679], [1.548, 9.412, 24.588], [5.695, 6.33, 16.783], [8.459, 5.373, 21.035], [3.3, 9.366, 22.633], [10.3, 2.867, 24.218], [2.126, 8.944, 17.964], [1.55, 5.532, 23.118], [1.549, 6.971, 24.642], [8.494, 0.295, 20.993], [7.073, 8.849, 13.082], [3.934, 7.169, 15.099], [5.313, 3.151, 16.566], [9.116, 10.493, 13.1], [10.08, 5.929, 19.124], [0.809, 5.45, 17.376], [6.823, 5.211, 18.92], [9.12, 2.92, 14.825], [9.622, 5.402, 16.099], [2.471, 2.798, 16.919], [9.031, 9.679, 16.626], [3.217, 0.868, 15.204], [5.737, 3.803, 12.837], [0.041, 7.187, 14.547], [1.182, 7.856, 16.553], [9.458, 6.262, 13.002], [1.609, 5.55, 14.931]]}, "structure_after_r2SCAN": {"cell_angstrom": [10.5, 10.5, 30.0], "elements": "O O Si O O O O O O O Si O O O Si Si O O Si Si O O Si Si O O Si O Si Si O Si Si Si Si Si O Si Si O Si O Si O O O O O Si O O O O O O Si O O O O O O O Si O O Si O O O O O Hf O O Hf O O O O O Hf Hf Hf O Hf O O O O Hf O O O Hf O O Hf Hf O O O O O O O Hf O O O Hf Hf Hf O O O O O O O O Hf O O O Hf Hf Hf O Hf O Hf O O Hf O O O O Hf Hf Hf O O Ba Ba Ba O O Y O Ba O O Ba O Ba Y O O O", "tags": "01011101001011010000100101111100011100000000010100001111011111011111100021121221221111222221221111221121121221112112212122112112122221121122122111111111111111111", "positions_angstrom": [[8.918, 8.432, 8.536], [3.529, 0.459, 12.606], [9.775, 1.052, 7.302], [7.6, 9.731, 10.276], [9.93, 8.869, 11.063], [5.594, 0.426, 11.183], [4.837, 8.443, 8.134], [0.691, 1.072, 16.268], [6.283, 1.078, 8.75], [0.777, 1.049, 6.715], [4.322, 0.564, 14.112], [5.702, 6.305, 5.706], [0.707, 0.439, 11.395], [4.998, 6.636, 10.133], [7.134, 6.383, 6.578], [10.335, 9.87, 12.349], [3.78, 4.45, 5.451], [2.109, 9.531, 5.59], [1.842, 8.138, 6.432], [5.511, 2.351, 8.104], [5.45, 1.7, 14.142], [2.535, 3.349, 7.404], [4.111, 5.93, 6.101], [8.713, 3.273, 10.51], [6.579, 3.515, 7.881], [0.648, 8.97, 13.403], [0.452, 1.432, 10.17], [2.62, 6.678, 11.177], [1.889, 1.944, 15.59], [8.719, 8.509, 10.112], [4.159, 5.885, 7.725], [8.142, 3.76, 7.604], [2.794, 3.078, 8.974], [2.144, 4.376, 14.064], [1.726, 5.309, 11.038], [9.253, 5.918, 11.465], [8.94, 2.442, 7.003], [2.239, 0.499, 6.288], [9.228, 8.556, 6.945], [8.087, 7.658, 6.176], [5.133, 6.892, 8.568], [8.111, 5.044, 6.578], [3.501, 2.99, 6.14], [4.367, 2.756, 9.173], [4.866, 2.257, 6.63], [1.33, 2.948, 14.41], [2.849, 6.98, 5.782], [4.822, 6.34, 12.775], [3.508, 9.333, 8.463], [3.264, 0.193, 7.569], [6.653, 6.576, 8.12], [2.259, 8.384, 8.0], [8.277, 7.022, 10.681], [0.174, 5.671, 10.664], [1.838, 4.541, 12.453], [4.153, 10.151, 11.376], [0.204, 7.961, 6.488], [2.391, 4.388, 9.86], [7.637, 2.041, 10.699], [4.867, 9.596, 14.466], [4.449, 8.61, 11.768], [10.194, 2.732, 10.794], [8.663, 4.085, 9.114], [6.855, 0.677, 10.209], [3.414, 9.948, 9.949], [8.382, 4.47, 11.555], [4.186, 7.018, 11.504], [1.862, 1.874, 9.511], [3.682, 4.238, 14.428], [9.102, 10.183, 6.693], [2.8, 1.732, 5.357], [9.939, 0.973, 8.922], [10.071, 8.325, 24.121], [4.913, 0.2, 20.818], [6.983, 4.596, 15.015], [6.571, 3.077, 24.124], [0.005, 3.679, 18.456], [1.324, 4.37, 24.495], [3.071, 1.602, 22.734], [6.066, 7.879, 19.654], [10.07, 9.576, 22.538], [3.071, 3.075, 24.121], [3.212, 1.186, 20.394], [10.1, 9.899, 20.434], [8.153, 7.746, 14.874], [8.012, 6.911, 19.371], [8.321, 1.931, 24.548], [3.071, 6.852, 22.736], [6.572, 6.852, 22.735], [8.32, 9.62, 24.496], [8.322, 5.739, 23.023], [8.534, 8.546, 20.353], [10.072, 6.854, 22.732], [1.32, 1.929, 24.546], [1.016, 1.976, 18.23], [8.372, 3.171, 20.221], [1.285, 5.297, 20.888], [9.931, 4.529, 20.329], [3.071, 8.326, 24.123], [4.821, 1.929, 24.547], [8.225, 1.925, 16.859], [0.773, 8.671, 19.366], [10.071, 1.603, 22.735], [2.007, 2.77, 19.834], [6.253, 2.678, 18.846], [4.822, 7.179, 24.548], [7.566, 6.268, 16.031], [6.57, 9.575, 22.539], [10.07, 4.326, 22.541], [2.58, 0.492, 18.543], [6.656, 9.668, 20.354], [7.978, 1.713, 18.784], [6.572, 8.324, 24.122], [3.58, 8.076, 18.035], [10.004, 0.706, 18.802], [4.817, 4.37, 24.496], [8.318, 4.372, 24.498], [7.072, 10.434, 18.578], [6.571, 1.602, 22.736], [4.43, 2.916, 20.585], [8.324, 7.179, 24.548], [4.821, 0.489, 23.023], [8.061, 7.549, 17.529], [1.343, 0.438, 20.958], [3.071, 4.326, 22.538], [3.066, 4.456, 20.378], [6.401, 3.994, 20.347], [1.32, 0.49, 23.02], [4.818, 5.532, 20.734], [4.821, 5.74, 23.023], [4.82, 9.62, 24.496], [8.32, 0.491, 23.022], [6.571, 4.324, 22.54], [3.205, 5.326, 18.537], [4.857, 6.58, 18.613], [1.319, 9.62, 24.494], [5.524, 6.436, 16.713], [8.238, 5.559, 20.948], [3.071, 9.574, 22.538], [10.071, 3.076, 24.124], [1.958, 9.076, 17.938], [1.32, 5.74, 23.023], [1.32, 7.179, 24.548], [8.282, 0.476, 20.877], [6.963, 8.943, 13.059], [3.761, 7.306, 15.108], [5.188, 3.237, 16.513], [9.03, 10.532, 13.014], [9.859, 6.07, 19.029], [0.717, 5.572, 17.398], [6.622, 5.359, 18.834], [9.056, 3.1, 14.842], [9.498, 5.557, 16.078], [2.283, 2.92, 16.843], [8.776, 9.846, 16.548], [3.112, 1.001, 15.147], [5.683, 3.917, 12.852], [-0.076, 7.255, 14.585], [1.041, 7.948, 16.54], [9.52, 6.261, 12.962], [1.501, 5.619, 14.904]]}, "run_times": ["melt and quench of 2 cells with the learned potential PET-MAD, 64 runs (161 atoms): 1,936 to 6,638 s each on 4 vCPUs (AMD EPYC, Intel Xeon).", "r²SCAN relaxation, 128 runs (161 atoms): 107 to 960 s each on 16 vCPUs (AMD EPYC, Intel Xeon).", "HSE06 single point, 4 runs (161 atoms): 423 to 945 s each on 16 vCPUs (AMD EPYC, Intel Xeon)."]}